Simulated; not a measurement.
{"molecule": "MoCpCl(CO)", "what": "The cross section and rate for the ionisation of carbonylchloro(cyclopentadienyl)molybdenum by electrons, with its polarisability, in the gas", "formula": "C6H5ClMoO", "ligands": {"Cp": "cyclopentadienyl", "CO": "carbonyl"}, "about": "Each species is calculated as one molecule in vacuum, in its lowest form found. Molecules are chosen to fill series, and some have never been made.", "series": ["The ions of MCpCl(CO), in the gas", "The ions of MoCp(CO)X, in the gas", "The ions of MoCpCl(CO)ₙ, in the gas"], "method": {"structure": "The lowest form found of the neutral, a triplet, from starts that the learned potential OrbMol-v2 proposed. It was relaxed in ωB97X-D3(BJ), in PySCF.", "cross_section": "The binary-encounter-Bethe (BEB) model of Kim and Rudd (Phys. Rev. A 50, 3954), a formula with no fitted constant, on the binding and kinetic energies of Hartree–Fock orbitals from PySCF 2.15.1. Those are in def2-TZVP. The level with the largest share (91%) of the orbital that ωB97X-D3(BJ)'s ion lacks is moved to ωB97M-V's vertical ionisation energy, as is any that lies above that, and the others keep Hartree–Fock's energies, which are often too deep. The rates depend strongly on those levels, so they're rougher than the peak. It's the total over all the ions that a collision gives, but leaves out excitation followed by autoionisation. Orbitals of like energies are listed together. Atoms beyond Ne have that basis uncontracted, and SBKJC core potentials, after Huo and Kim (Chem. Phys. Lett. 319, 576). Ionisation from those cores is left out.", "on_G₀W₀'s_levels": "The same sum, on ωB97X-D3(BJ)'s orbitals in that basis, with their binding energies from PySCF's G₀W₀ (density-fitted, by analytic continuation), and with no level moved. Each estimates a band of the photoelectron spectrum, without spin–orbit coupling, though beyond about 20 eV a real band often breaks up into satellites. Levels that DFT puts deeper than 40 eV only keep DFT's energies, and are marked so. A level's make-up is Löwdin's, in the free atoms' orbitals. Each spin has levels of its own, which only roughly stand for the ion's multiplets.", "dipole_and_polarisability": "ωB97M-V without its VV10 term, in PySCF, with all electrons in x2c-TZVPPall and diffuse functions. The polarisability is the electronic part alone, from the dipole in small static fields."}, "checks_against_measurements": ["On 1 measured peak cross section of a transition metal's compound, BEB on Hartree–Fock's levels is off by 0.30 Å² (2.0%), but that is too few to judge. BEB on G₀W₀'s levels is off by 9.7%.", "The rates, and the cross sections away from the peak, aren't checked.", "On 23 measured first photoelectron bands of transition metals' compounds (mostly closed shells), G₀W₀ is off by a mean of 0.25 eV (2.6%) and at most 0.7 eV, which passes the limit of 5% that was set beforehand. Their deeper levels aren't checked.", "On 16 measured polarisabilities (of hydrides, halides, three metallocenes and OsO4), ωB97M-V is off by a mean of 0.31 Å³ (3.6%), which passes the limit of 6% that was set beforehand, as do its trends. It had no case like this one, so this counts as unchecked."], "vertical_ionisation_energy_eV": {"ωB97M-V": 7.33, "PBE0-D3(BJ)": 7.4, "r²SCAN-D4": 7.38, "B2GP-PLYP-D3(BJ)": 7.32, "CCSD(T)": 7.34}, "Hartree–Fock_orbitals_[binding_eV,kinetic_eV,electrons]": [[7.8, 42.2, 1], [8.8, 44.8, 1, "moved to the ionisation energy"], [9.7, 45.0, 1], [10.2, 31.3, 1], [10.2, 42.1, 1], [10.7, 31.7, 1], [10.9, 35.1, 2], [11.5, 22.1, 1], [11.8, 23.8, 2], [12.7, 26.7, 1], [12.7, 30.2, 1], [13.2, 30.7, 1], [15.2, 31.9, 2], [15.3, 36.7, 4], [16.2, 33.7, 4], [16.6, 50.9, 2], [17.1, 52.0, 1], [17.4, 46.2, 2], [17.5, 53.5, 1], [20.3, 26.7, 2], [21.2, 37.5, 4], [21.6, 63.9, 2], [27.3, 41.0, 4], [27.9, 16.3, 2], [32.9, 39.0, 2], [40.4, 77.1, 2], [48.9, 49.8, 3], [52.7, 49.4, 3], [80.6, 32.9, 1], [83.5, 32.5, 1], [307.2, 435.9, 12], [561.6, 794.4, 2]], "BEB_cross_section_Å²": {"8 eV": 0.0894, "10 eV": 0.535, "12 eV": 1.49, "15 eV": 3.66, "20 eV": 7.8, "30 eV": 14.1, "50 eV": 19.5, "70 eV": 20.7, "100 eV": 20.3, "200 eV": 16.3, "500 eV": 9.66, "1000 eV": 5.89}, "its_peak": {"eV": 76, "Å²": 20.8}, "BEB_rate_coefficient_for_Maxwellian_electrons_m³_per_s": {"kT = 2 eV": {"value": 8.6e-16, "with_the_methods'_highest_and_lowest_ionisation_energies": [8.5e-16, 8.6e-16]}, "kT = 3 eV": {"value": 5.5e-15, "with_the_methods'_highest_and_lowest_ionisation_energies": [5.4e-15, 5.5e-15]}, "kT = 5 eV": {"value": 3.1e-14, "with_the_methods'_highest_and_lowest_ionisation_energies": [3e-14, 3.1e-14]}, "kT = 10 eV": {"value": 1.5e-13, "with_the_methods'_highest_and_lowest_ionisation_energies": [1.5e-13, 1.5e-13]}}, "on_G₀W₀'s_levels": {"G₀W₀_levels_[binding_eV,kinetic_eV,electrons,make-up]": [[7.3, 46.6, 2, "60% Mo 4d"], [8.0, 46.7, 2, "72% Mo 4d"], [10.0, 32.9, 1, "73% C 2p"], [10.3, 32.1, 3, "62% C 2p, 22% Cl 3p"], [10.8, 22.9, 1, "90% Cl 3p"], [11.1, 26.6, 2, "64% Cl 3p"], [11.4, 26.3, 1, "77% Cl 3p"], [12.0, 29.4, 2, "67% Cl 3p"], [13.8, 37.8, 4, "71% C 2p"], [14.0, 37.2, 2, "77% C 2p"], [14.7, 34.0, 4, "68% C 2p, 22% H 1s"], [15.0, 44.3, 1, "44% C 2p, 29% O 2p"], [15.1, 51.2, 4, "57% O 2p, 32% C 2p"], [15.3, 47.9, 1, "42% O 2p, 37% C 2p"], [18.4, 43.4, 1, "35% C 2p"], [18.4, 46.7, 3, "30% C 2p, 23% O 2p"], [18.8, 37.7, 4, "46% C 2p, 25% C 2s"], [23.4, 42.0, 4, "54% C 2s, 29% C 2p"], [23.5, 16.2, 2, "89% Cl 3s"], [27.8, 39.6, 2, "61% C 2s, 24% C 2p"], [34.0, 78.3, 2, "58% O 2s"], [44.7, 49.8, 3, "97% Mo 4p", "DFT's"], [46.0, 49.7, 3, "97% Mo 4p", "DFT's"], [72.4, 33.1, 2, "95% Mo 4s", "DFT's"], [281.1, 435.4, 12, "99% C 1s", "DFT's"], [524.8, 793.7, 2, "100% O 1s", "DFT's"]], "BEB_cross_section_Å²": {"8 eV": 0.142, "10 eV": 0.923, "12 eV": 2.31, "15 eV": 5.08, "20 eV": 10.3, "30 eV": 17.5, "50 eV": 23.2, "70 eV": 24.3, "100 eV": 23.6, "200 eV": 18.7, "500 eV": 11.0, "1000 eV": 6.65}, "its_peak": {"eV": 72, "Å²": 24.3}, "BEB_rate_coefficient_for_Maxwellian_electrons_m³_per_s": {"kT = 2 eV": 1.3e-15, "kT = 3 eV": 7.8e-15, "kT = 5 eV": 4.1e-14, "kT = 10 eV": 1.9e-13}, "agreement": "Its first level, at 7.32 eV, is within 1% of ωB97M-V's vertical ionisation energy without its spin–orbit shift. Its peak is 17% above that on Hartree–Fock's levels, and its rate at kT = 3 eV is 42% above theirs."}, "in_ωB97M-V": {"dipole_moment_D": 4.27, "mean_polarisability_Å³": 18.0}, "atoms_in_ωB97X-D3(BJ)_Å": "Mo 0.000 0.000 0.000; C 0.212 1.076 -1.978; C -0.702 -0.018 -2.156; C 0.025 -1.226 -1.928; C 1.383 -0.900 -1.652; C 1.487 0.519 -1.647; H -0.010 2.132 -2.118; H -1.748 0.055 -2.450; H -0.393 -2.233 -1.962; H 2.180 -1.605 -1.418; H 2.390 1.091 -1.430; Cl 0.643 -0.781 2.072; C -1.544 1.195 0.353; O -2.440 1.917 0.371", "run_times": ["ωB97X-D3(BJ) relaxations of a neutral species, with its vibrations, and its single points in four functionals and with spin–orbit coupling, and its ions at that structure, its Hartree–Fock orbitals and its dipole in small fields, in PySCF (14 atoms): 3,572 s on 8 vCPUs (AMD EPYC).", "ωB97X-D3(BJ) single points of a neutral and its cation, with the neutral's Hartree–Fock orbitals and G0W0 levels, in PySCF (14 atoms): 371 s on 8 vCPUs (AMD EPYC)."]}